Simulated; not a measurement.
{"formula": "NH4LiBeF4", "space_group": "Pna2_1", "property": "electric field gradients and quadrupole couplings", "method": {"name": "r²SCAN", "program": "dft", "known_error": "In our tests on 74 crystals, 83 quadrupole couplings of various elements lay typically 10% from the measured ones, and within 25% four times in five, though small ones can be far off."}, "notes": ["The gradients are for atoms at rest. Vzz is the tensor's principal value of largest size. A coupling is the size of eQVzz/h, for the isotope's tabulated quadrupole moment Q (Stone, IAEA, INDC(NDS)-0833, 2021). A site's number counts its element's sites in the structure's order.", "Our tests had no ²H, and no ¹⁴N in a molecule. Where water or a CH₃, NH₃ or NH₄ group turns, a measured coupling is an average, and can be far smaller.", "The remaining notes are on the crystal's structure and ground state.", "The gap in r²SCAN is typically 20 to 30% too narrow, by our tests."], "structure": {"cell": {"a": 8.693, "b": 8.954, "c": 5.108}, "sites": [["Li", "4a", 0.1906, 0.0856, 0], ["Be", "4a", 0.201, 0.9148, 0.5002], ["N", "4a", 0.0029, 0.7338, 0.0108], ["H", "4a", 0.002, 0.2321, 0.3202], ["H", "4a", 0.0103, 0.8254, 0.1298], ["H", "4a", 0.0953, 0.3245, 0.559], ["H", "4a", 0.0988, 0.6681, 0.0414], ["F", "4a", 0.0218, 0.909, 0.4978], ["F", "4a", 0.2395, 0.2698, 0.1224], ["F", "4a", 0.2421, 0.4322, 0.7123], ["F", "4a", 0.2454, 0.5529, 0.1609]], "relaxed_in": "r²SCAN", "starting_structure": "a calculated one from the Materials Cloud three-dimensional crystals database, as copied in the data set Massive Atomic Diversity"}, "values": {"sites": {"Li": {"Vzz_1e21_V_per_m2": -0.048, "asymmetry": 0.77, "isotope": "7Li", "quadrupole_coupling_size_MHz": 0.047, "highest_NQR_line_MHz": 0.026}, "Be": {"Vzz_1e21_V_per_m2": -0.094, "asymmetry": 0.19, "isotope": "9Be", "quadrupole_coupling_size_MHz": 0.12, "highest_NQR_line_MHz": 0.06}, "N": {"Vzz_1e21_V_per_m2": -0.56, "asymmetry": 0.76, "Vzz_axis": "at 85° to the line to its nearest atom, an H", "isotope": "14N", "quadrupole_coupling_size_MHz": 0.278, "highest_NQR_line_MHz": 0.262}, "H1": {"Vzz_1e21_V_per_m2": 3.15, "asymmetry": 0.02, "isotope": "2H", "quadrupole_coupling_size_MHz": 0.218, "highest_NQR_line_MHz": 0.165}, "H2": {"Vzz_1e21_V_per_m2": 3.11, "asymmetry": 0.0, "isotope": "2H", "quadrupole_coupling_size_MHz": 0.215, "highest_NQR_line_MHz": 0.161}, "H3": {"Vzz_1e21_V_per_m2": 2.77, "asymmetry": 0.01, "isotope": "2H", "quadrupole_coupling_size_MHz": 0.192, "highest_NQR_line_MHz": 0.144}, "H4": {"Vzz_1e21_V_per_m2": 2.7, "asymmetry": 0.01, "isotope": "2H", "quadrupole_coupling_size_MHz": 0.187, "highest_NQR_line_MHz": 0.141}, "F1": {"Vzz_1e21_V_per_m2": 5.75, "asymmetry": 0.19}, "F2": {"Vzz_1e21_V_per_m2": 5.75, "asymmetry": 0.12}, "F3": {"Vzz_1e21_V_per_m2": 5.37, "asymmetry": 0.41}, "F4": {"Vzz_1e21_V_per_m2": 5.22, "asymmetry": 0.54}}}, "ground_state": {"method": "r²SCAN", "program": "dft", "energy_above_hull_meV_per_atom": 0, "magnetic_order": "none"}, "notes_on_the_results": {"notes": ["By Löwdin's projections, N's p orbital along the axis of Vzz holds 1.42 electrons, and the two across it 1.40 each on average. These counts move charge from anions to cations, so they compare only between sites with like neighbours, and to about 0.03 electron. In our tests an imbalance of under 0.2 electron followed the gradient poorly."]}, "run_times": {"this_property": ["r²SCAN single point with electric field gradients (44 atoms, 90 k-points): 12 s on 16 vCPUs (AMD EPYC).", "r²SCAN single point (44 atoms, 90 k-points): 19 s on 16 vCPUs (AMD EPYC).", "Together these used 8.3 vCPU-minutes."]}}